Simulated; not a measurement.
{"formula": "Hf2Ni9Zn", "space_group": "P4/mmm", "property": "relaxed structure and formation energy", "method": {"name": "r²SCAN", "program": "dft", "known_error": "On magnetic metals in our tests, it missed measured formation enthalpies by 0.08 eV per atom and volumes by 2% on average. Its competing phases and elements may have used any of our builds. Put on one zero, their energies agreed within 0.13 meV per atom in nine of ten, but about one magnetic run in fifty ended in another state."}, "notes": ["A learned potential took the relaxation's first steps, and DFT finished it. No distortion of lower symmetry was looked for, except any that an order of spins or orbitals brings, so the crystal may be unstable against one.", "The values with spin–orbit coupling rest on a further run, with no atom moved and the spins started along c. All the others leave it out.", "The hull is built from a list of measured and predicted phases of these elements, in the same method. Most of those were relaxed by a learned potential and then loosely by DFT, which in a few left the potential's cell as it was.", "In our tests the cohesive energies of 22 transition metals missed by 0.4 eV per atom on average, and a compound carries its elements' errors in proportion.", "The states at the Fermi level are averaged over about 0.1 eV.", "A label such as Ni1 counts that element's sites, in the structure's order.", "The formation energy is relative to hcp Hf, ferromagnetic fcc Ni and hcp Zn.", "Our list of phases has no other structure of this formula, so none was compared.", "r²SCAN can give a metal moments that are too large, or that the real one lacks, and can choose the wrong order."], "caution": "Some of these results are doubtful; see the notes after them.", "values": {"formation_energy_eV_per_atom": -0.358, "energy_above_hull_meV_per_atom": 18, "cohesive_energy_eV_per_atom": 5.03, "band_gap_eV": 0.0, "states_at_fermi_level_per_eV_per_atom": 0.42, "unenhanced_sommerfeld_coefficient_mJ_per_K2_per_mol_of_atoms": 0.98, "density_g_per_cm3": 10.9, "volume_Å3_per_atom": 12.07, "magnetic_order": "ferromagnetic", "kind_of_order_is_decided_in_this_method": false, "net_moment_μB_per_formula_unit": 1.3, "formation_energy_with_spin_orbit_eV_per_atom": -0.363, "band_gap_with_spin_orbit_eV": 0.0, "states_at_fermi_level_with_spin_orbit_per_eV_per_atom": 0.42, "dimensions_of_bonding": 3, "is_polar": false, "nearest_neighbours_Å": {"Ni–Ni": 2.48, "Ni–Zn": 2.48, "Hf–Ni": 2.59}, "neighbours": {"Hf": "12 Ni (4 at 2.59, 4 at 2.60 and 4 at 2.63 Å) [cuboctahedron]", "Ni1": "8 Ni at 2.48 Å and 4 Zn at 2.59 Å [cuboctahedron]", "Ni2": "8 Ni (4 at 2.59 and 4 at 2.60 Å) and 4 Hf at 2.63 Å [cuboctahedron]", "Ni3": "4 Hf at 2.59 Å and 8 Ni (4 at 2.60 and 4 at 2.62 Å) [cuboctahedron]", "Ni4": "8 Ni (2 at 2.48, 4 at 2.59 and 2 at 2.62 Å), 2 Zn at 2.48 Å and 2 Hf at 2.60 Å [cuboctahedron]", "Zn": "12 Ni (8 at 2.48 and 4 at 2.59 Å) [cuboctahedron]"}, "shortest_distances_of_other_pairs_Å": {"Hf–Zn": 3.52, "Hf–Hf": 3.66, "Zn–Zn": 3.66}, "lowest_mixture_of_other_formulas": [{"formula": "HfNi3", "space_group": "P6_3/mmc", "share_of_atoms": 0.667, "formation_energy_eV_per_atom": -0.501}, {"formula": "NiZn", "space_group": "P4/mmm", "share_of_atoms": 0.167, "formation_energy_eV_per_atom": -0.254, "structure_is_from": "the Materials Project"}, {"formula": "Ni", "share_of_atoms": 0.167}], "energy_above_that_mixture_meV_per_atom": 18}, "structure": {"cell": {"a": 3.661, "c": 10.806}, "sites": [["Hf", "2g", 0, 0, 0.3259], ["Ni", "1c", 0.5, 0.5, 0], ["Ni", "2e", 0, 0.5, 0.5], ["Ni", "2h", 0.5, 0.5, 0.3287], ["Ni", "4i", 0, 0.5, 0.1551], ["Zn", "1a", 0, 0, 0]], "relaxed_in": "r²SCAN", "before_relaxation": {"source": "a calculated one from the Alexandria database", "space_group": "P4/mmm", "cell": {"a": 3.696, "c": 10.935}, "sites": [["Hf", "2g", 0, 0, 0.3265], ["Ni", "1c", 0.5, 0.5, 0], ["Ni", "2e", 0, 0.5, 0.5], ["Ni", "2h", 0.5, 0.5, 0.33], ["Ni", "4i", 0, 0.5, 0.1571], ["Zn", "1a", 0, 0, 0]]}}, "notes_on_the_results": {"notes": ["The relaxed crystal is itself among the listed phases, one from Alexandria.", "The magnetic order is undecided, since the lowest states are too close to rank with confidence."]}, "run_times": {"relaxation_and_ground_state": ["The learned potential PET-OMat, first guess at the structure, which DFT may not use (12 atoms): 12 s on 4 vCPUs (AMD EPYC).", "r²SCAN single point, 9 runs (12 atoms): from 13 s (256 k-points, light settings) to 77 s (256 k-points, spin-polarised, light settings) on 4 vCPUs, summing to 5.2 min.", "r²SCAN single point, 5 runs (spin-polarised): from 17 s (24 atoms, 128 k-points, light settings) to 54 s (24 atoms, 392 k-points) on 16 vCPUs (AMD EPYC), summing to 2.0 min.", "r²SCAN relaxation (12 atoms, 256 k-points, spin-polarised, 5 steps): 19 s on 16 vCPUs (AMD EPYC).", "r²SCAN single point, 6 runs (24 atoms, 128 k-points, spin-polarised, light settings): 79 s to 3.3 min each on 16 vCPUs (AMD EPYC), summing to 12 min.", "r²SCAN single point with band energies (12 atoms, 784 k-points, bands at 156 k-points, spin-polarised): 31 s on 16 vCPUs (AMD EPYC).", "r²SCAN single point with density of states (12 atoms, 128 k-points, 1,024-point k-mesh for the density of states, spin-polarised): 16 s on 16 vCPUs (AMD EPYC).", "r²SCAN+SOC single point with density of states (12 atoms, 128 k-points, 1,024-point k-mesh for the density of states): 38 s on 16 vCPUs (AMD EPYC).", "Together these used 4.5 vCPU-hours."]}}